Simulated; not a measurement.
{"material": "amorphous SiO₂/largely crystalline HfO₂ with an oxide layer of 75% Pm and 25% W", "family": "dipole layers between amorphous silica and largely crystalline hafnia", "design": {"dopant": "W", "codopant": "Pm", "share": 75}, "added_cations_1e14_per_cm2": {"Pm": 5.44, "W": 1.81}, "method": "Learned potentials made this structure. NEP89 quenched the two films, and PET-MAD relaxed them, and then, with every mass set to 25 u, melted the middle of the stack at 5000 K, held it at 3200 K for 4.5 ps, cooled it to 1400 K in 9 ps and then to 100 K, and relaxed it. r²SCAN in our DFT code at 500 eV (PAW, Γ point, dipole correction) then relaxed it for up to 12 steps, towards 0.12 eV/Å. Atoms tagged 0 stayed where the potentials put them, and those tagged 2 moved as one body. The undoped stacks' and crystalline oxides' values were calculated beforehand in our DFT code, with the same PAW files. A threshold shift is the vacuum step of a blank, which is the same stack with a layer of HfO₂, less this stack's. The learned potential is poor for open 4f shells, so it melted La in place of Pm, and only the DFT relaxation tells the two apart. There Pm is trivalent, with its 4f electrons held in the core, so their levels are left out of the gap.", "check_against_measurements": "This method missed its check: for six elements, differences between mean shifts were 0.32 V off, where 0.25 was allowed and predicting no change gives 0.44. That supports a large change's direction, and not its size. The other quantities are unchecked. No measured shift was compared for Pm. No measured shift was compared for W.", "limits": "There is no silicon channel, gate metal or fixed charge, and the layer was put at the interface by hand. The potentials have no explicit long-range electrostatics. PET-MAD's energies favour large dipoles more than r²SCAN's do, so it probably exaggerates differences between layers. The slab's free faces can set its gap. The melt's height is fixed by an assumed volume for each oxide, which the added thickness mostly repeats.", "note": "This is one small glass. Its step scatters from glass to glass by 0.6 to 1.2 V, depending on the layer, so only the mean of many is a prediction. A state's shares are as our DFT code divides it among the atoms, and another division would give other shares.", "caution": "Some of these results are doubtful; see the notes after them.", "zero_of_the_shifts": "The blank only adds HfO₂ to HfO₂, which should shift nothing, yet its vacuum step lies 0.26 ± 0.05 V from that of the stack with no layer, for an unknown cause. So the zero of these shifts is unsure by about that much, and those from the blank were mostly more negative than the measured ones.", "threshold_shift_of_all_cells_V": {"mean": -0.418, "standard_error": 0.075, "cells": 128, "mean_from_the_stack_with_no_layer": -0.153}, "r2SCAN": {"vacuum_step_hafnia_less_silica_eV": -0.981, "slab_gap_eV": 3.734, "highest_filled_state_shares": {"O": 0.95, "Si": 0.0, "Hf": 0.04, "W": 0.0, "Pm": 0.01}, "lowest_empty_state_shares": {"O": 0.39, "Si": 0.0, "Hf": 0.6, "W": 0.01, "Pm": 0.0}, "threshold_shift_V": -0.608, "largest_force_left_eV_per_angstrom": 0.102, "dopants": {"Pm": {"effective_coordination_number": 5.37, "oxygen_bond_angstrom": 2.349, "share_of_its_oxygens_on_Si": 0.26, "share_of_its_oxygens_on_Hf": 0.48}, "W": {"effective_coordination_number": 4.21, "oxygen_bond_angstrom": 1.807, "share_of_its_oxygens_on_Si": 0.11, "share_of_its_oxygens_on_Hf": 0.11}}, "Si_O_Si_bridges": 46, "oxygens_on_one_Si": 5, "O_O_bonds": 0}, "structure_from_the_learned_potentials": {"cell_angstrom": [10.5, 10.5, 30.0], "elements": "O Si O O Si O O O O O O O Si Si O O Si Si O O Si O O O O O O Si Si O Si Si O Si Si Si O Si O O O Si Si O O O O O Si Si O O Si Si O O O O O O Si O O O O Si O O O O Si O O O O Hf O O Hf O O O O O O O Hf O O O O O O Hf O O O O Hf O O O Hf Hf O O Hf Hf O O O O O O O O Hf O Hf O Hf Hf O Hf O Hf O Hf O Hf Hf O Hf O O Hf O Hf Hf O O Hf O Hf W Pm O Pm O O O O O O O Pm O Pm O Pm Pm O O O O W O", "tags": "11101010001001110000010010011111101100010101111100010010000101001011001012222211221111222121212211221211112221111112122212222121211121212221121111111111111111111111111", "positions_angstrom": [[0.172, 8.913, 12.51], [9.377, 8.722, 11.6], [9.214, 1.93, 18.634], [10.174, 3.996, 5.383], [6.062, 1.916, 11.892], [6.128, 1.006, 5.861], [4.345, 4.274, 10.784], [4.032, 7.667, 8.485], [0.287, 7.834, 7.699], [8.171, 8.088, 8.049], [5.51, 0.507, 12.537], [9.475, 1.37, 5.775], [5.433, 10.312, 6.756], [3.124, 4.229, 9.713], [9.847, 8.542, 10.036], [7.7, 2.048, 11.979], [9.619, 8.668, 8.449], [2.504, 10.096, 7.017], [2.319, 4.42, 5.762], [2.261, 8.677, 6.215], [0.765, 8.012, 6.155], [6.828, 6.995, 10.047], [1.303, 0.606, 6.644], [10.314, 9.224, 5.544], [9.513, 5.277, 13.711], [5.412, 8.695, 6.438], [7.575, 3.194, 5.685], [2.371, 6.542, 11.275], [4.898, 9.56, 12.088], [2.247, 5.563, 10.0], [6.864, 7.1, 11.645], [8.726, 1.177, 11.073], [10.135, 4.097, 9.982], [4.936, 7.294, 7.18], [4.852, 4.855, 12.358], [0.6, 3.173, 10.868], [6.409, 2.52, 7.988], [6.594, 1.3, 9.049], [6.242, 6.45, 7.628], [2.06, 2.975, 10.127], [8.523, 5.543, 8.607], [0.499, 5.223, 13.155], [10.264, 0.127, 6.428], [8.124, 1.178, 9.564], [1.023, 6.401, 12.153], [4.265, 9.691, 10.54], [6.296, 5.708, 12.22], [3.651, 9.224, 13.067], [9.132, 2.937, 6.092], [0.816, 5.0, 6.016], [6.099, 10.469, 8.238], [2.375, 8.056, 10.604], [6.217, 2.586, 6.362], [9.75, 4.507, 8.481], [8.634, 10.175, 11.635], [9.269, 3.171, 7.696], [0.504, 5.069, 7.614], [4.152, 6.164, 6.304], [0.719, 6.55, 5.451], [5.923, 8.35, 12.003], [3.755, 4.588, 6.535], [1.536, 5.255, 14.427], [2.544, 9.824, 8.609], [3.454, 4.271, 8.098], [8.38, 7.529, 12.057], [7.463, 6.754, 8.62], [5.417, 3.165, 12.681], [5.687, 1.72, 10.316], [3.888, 0.28, 6.615], [4.923, 3.544, 6.036], [3.382, 8.758, 9.516], [9.679, 10.195, 7.891], [9.276, 0.542, 20.922], [2.751, 2.354, 22.597], [0.026, 2.345, 22.791], [4.156, 7.595, 23.087], [2.784, 0.597, 24.548], [8.035, 0.597, 24.548], [7.834, 1.435, 17.003], [0.967, 6.218, 19.452], [0.019, 5.842, 22.796], [8.029, 4.096, 24.562], [5.319, 7.776, 17.005], [8.322, 7.362, 16.469], [0.914, 9.01, 19.593], [6.724, 0.681, 20.622], [9.402, 4.092, 23.087], [2.779, 4.094, 24.557], [0.345, 0.59, 24.606], [3.986, 0.573, 20.974], [2.743, 5.84, 22.6], [6.183, 6.198, 19.527], [7.993, 5.84, 22.601], [7.91, 5.685, 20.431], [8.002, 2.356, 22.601], [0.026, 9.34, 22.788], [1.555, 0.95, 20.138], [4.038, 4.151, 20.95], [1.493, 2.345, 24.179], [8.032, 7.593, 24.552], [6.668, 2.28, 18.641], [5.591, 7.6, 24.617], [4.848, 7.586, 18.879], [10.428, 0.256, 19.169], [3.794, 9.534, 18.832], [9.194, 4.011, 20.902], [4.155, 4.096, 23.086], [6.744, 2.348, 24.184], [5.272, 9.344, 22.795], [4.168, 2.331, 18.973], [6.152, 8.942, 19.664], [8.878, 9.491, 18.75], [3.768, 5.773, 18.866], [6.708, 3.964, 20.493], [2.444, 8.581, 16.028], [0.341, 7.593, 24.612], [5.265, 4.219, 19.004], [5.595, 0.596, 24.609], [9.407, 7.591, 23.084], [5.588, 4.096, 24.616], [7.88, 9.377, 20.493], [4.161, 0.598, 23.083], [2.78, 7.593, 24.554], [6.739, 5.845, 24.187], [5.276, 2.349, 22.794], [7.892, 2.337, 20.364], [5.269, 5.848, 22.8], [2.628, 9.512, 20.44], [2.75, 9.343, 22.598], [2.555, 5.709, 20.448], [7.046, 8.866, 16.265], [1.58, 3.866, 20.413], [1.492, 9.34, 24.179], [8.765, 7.563, 20.892], [8.002, 9.343, 22.599], [2.902, 2.402, 20.525], [0.338, 4.092, 24.613], [9.412, 0.592, 23.081], [6.742, 9.345, 24.181], [8.786, 5.599, 18.672], [6.159, 8.444, 14.617], [1.488, 5.84, 24.183], [3.667, 0.707, 16.22], [5.344, 0.555, 19.124], [2.156, 10.339, 16.043], [4.869, 3.059, 15.41], [2.435, 2.847, 14.924], [0.04, 4.086, 18.749], [10.322, 1.695, 11.088], [10.265, 2.981, 15.964], [6.268, 0.094, 17.381], [5.447, 4.43, 17.077], [1.466, 0.237, 14.452], [3.552, 7.639, 20.805], [0.788, 3.804, 12.332], [10.186, 7.465, 17.973], [8.375, 10.368, 15.973], [8.44, 5.123, 15.689], [7.276, 2.804, 15.758], [4.299, 7.312, 14.761], [1.75, 10.296, 12.244], [3.705, 6.253, 12.15], [0.926, 0.227, 17.328], [0.07, 5.454, 16.629], [4.616, 4.992, 14.031], [1.28, 3.907, 15.781], [2.087, 3.87, 17.36]]}, "structure_after_r2SCAN": {"cell_angstrom": [10.5, 10.5, 30.0], "elements": "O Si O O Si O O O O O O O Si Si O O Si Si O O Si O O O O O O Si Si O Si Si O Si Si Si O Si O O O Si Si O O O O O Si Si O O Si Si O O O O O O Si O O O O Si O O O O Si O O O O Hf O O Hf O O O O O O O Hf O O O O O O Hf O O O O Hf O O O Hf Hf O O Hf Hf O O O O O O O O Hf O Hf O Hf Hf O Hf O Hf O Hf O Hf Hf O Hf O O Hf O Hf Hf O O Hf O Hf W Pm O Pm O O O O O O O Pm O Pm O Pm Pm O O O O W O", "tags": "11101010001001110000010010011111101100010101111100010010000101001011001012222211221111222121212211221211112221111112122212222121211121212221121111111111111111111111111", "positions_angstrom": [[0.172, 8.854, 12.49], [9.368, 8.692, 11.604], [9.106, 1.433, 18.217], [10.174, 3.996, 5.383], [6.104, 1.895, 11.878], [6.128, 1.006, 5.861], [4.296, 4.259, 10.768], [4.032, 7.667, 8.485], [0.287, 7.834, 7.699], [8.171, 8.088, 8.049], [5.486, 0.525, 12.553], [9.475, 1.37, 5.775], [5.433, 10.312, 6.756], [3.087, 4.217, 9.69], [9.843, 8.524, 10.032], [7.736, 2.021, 11.965], [9.619, 8.668, 8.449], [2.504, 10.096, 7.017], [2.319, 4.42, 5.762], [2.261, 8.677, 6.215], [0.765, 8.012, 6.155], [6.842, 6.912, 10.05], [1.303, 0.606, 6.644], [10.314, 9.224, 5.544], [9.47, 5.125, 13.618], [5.412, 8.695, 6.438], [7.575, 3.194, 5.685], [2.294, 6.532, 11.223], [4.88, 9.582, 12.058], [2.21, 5.554, 9.947], [6.834, 7.132, 11.64], [8.747, 1.138, 11.054], [10.123, 4.064, 9.973], [4.936, 7.294, 7.18], [4.798, 4.857, 12.3], [0.601, 3.126, 10.831], [6.409, 2.52, 7.988], [6.594, 1.3, 9.049], [6.242, 6.45, 7.628], [2.046, 2.952, 10.059], [8.523, 5.543, 8.607], [0.461, 5.18, 13.09], [10.264, 0.127, 6.428], [8.126, 1.168, 9.552], [0.933, 6.369, 12.07], [4.152, 9.764, 10.544], [6.198, 5.767, 12.216], [3.64, 9.175, 13.006], [9.132, 2.937, 6.092], [0.816, 5.0, 6.016], [6.099, 10.469, 8.238], [2.327, 8.052, 10.561], [6.217, 2.586, 6.362], [9.75, 4.507, 8.481], [8.631, 10.146, 11.614], [9.269, 3.171, 7.696], [0.504, 5.069, 7.614], [4.152, 6.164, 6.304], [0.719, 6.55, 5.451], [5.959, 8.475, 11.734], [3.755, 4.588, 6.535], [1.52, 5.231, 14.34], [2.544, 9.824, 8.609], [3.454, 4.271, 8.098], [8.355, 7.519, 12.066], [7.463, 6.754, 8.62], [5.466, 3.169, 12.616], [5.693, 1.702, 10.316], [3.888, 0.28, 6.615], [4.923, 3.544, 6.036], [3.372, 8.759, 9.509], [9.679, 10.195, 7.891], [9.153, -0.03, 20.488], [2.628, 1.742, 22.162], [-0.098, 1.733, 22.357], [4.032, 6.983, 22.652], [2.66, -0.015, 24.113], [7.912, -0.015, 24.114], [7.684, 0.978, 16.599], [0.717, 5.617, 19.236], [-0.104, 5.23, 22.362], [7.906, 3.484, 24.128], [5.172, 7.281, 16.607], [8.177, 6.856, 16.224], [0.834, 8.47, 18.952], [6.603, 0.099, 20.198], [9.279, 3.48, 22.653], [2.656, 3.482, 24.123], [0.222, -0.022, 24.172], [3.865, -0.044, 20.542], [2.62, 5.228, 22.165], [6.027, 5.614, 19.18], [7.87, 5.228, 22.167], [7.751, 5.066, 20.02], [7.879, 1.744, 22.167], [-0.097, 8.728, 22.354], [1.38, 0.282, 19.897], [3.881, 3.53, 20.538], [1.37, 1.733, 23.745], [7.909, 6.981, 24.118], [6.533, 1.754, 18.266], [5.468, 6.988, 24.182], [4.719, 6.998, 18.475], [10.336, -0.256, 18.721], [3.679, 8.971, 18.414], [9.079, 3.413, 20.472], [4.032, 3.484, 22.652], [6.621, 1.736, 23.75], [5.149, 8.733, 22.361], [4.024, 1.738, 18.574], [6.045, 8.352, 19.228], [8.764, 8.99, 18.328], [3.617, 5.207, 18.473], [6.566, 3.371, 20.16], [2.457, 8.537, 15.632], [0.218, 6.981, 24.177], [5.136, 3.624, 18.657], [5.472, -0.016, 24.175], [9.284, 6.979, 22.65], [5.465, 3.484, 24.181], [7.752, 8.824, 20.06], [4.038, -0.014, 22.649], [2.657, 6.981, 24.12], [6.616, 5.233, 23.753], [5.153, 1.737, 22.36], [7.779, 1.758, 19.951], [5.146, 5.236, 22.366], [2.49, 8.911, 19.99], [2.627, 8.732, 22.164], [2.396, 5.093, 20.033], [6.976, 8.4, 15.91], [1.429, 3.23, 19.968], [1.369, 8.728, 23.745], [8.655, 6.963, 20.356], [7.879, 8.731, 22.165], [2.737, 1.78, 20.103], [0.215, 3.48, 24.179], [9.289, -0.02, 22.647], [6.619, 8.733, 23.747], [8.542, 4.882, 18.214], [6.084, 8.065, 14.259], [1.365, 5.228, 23.749], [3.723, 0.642, 15.863], [5.208, -0.015, 18.716], [2.192, 10.286, 15.717], [4.813, 2.836, 15.018], [2.432, 2.785, 14.653], [-0.114, 3.54, 18.382], [10.347, 1.638, 11.041], [10.197, 2.768, 15.634], [6.168, -0.43, 16.992], [5.395, 3.965, 16.779], [1.461, 0.278, 14.172], [3.407, 7.045, 20.374], [0.823, 3.77, 12.275], [9.886, 6.879, 17.878], [8.277, 9.925, 15.583], [8.396, 4.675, 15.536], [7.173, 2.4, 15.392], [4.103, 7.158, 14.512], [1.764, 10.151, 12.076], [3.635, 6.279, 12.093], [1.011, 0.179, 17.047], [0.019, 5.14, 16.462], [4.465, 4.892, 13.928], [1.215, 3.731, 15.562], [1.943, 3.487, 17.159]]}, "notes_on_the_results": {"known_limit": "Where our DFT code holds a lanthanide's 4f shell in the core, it uses pslibrary's PAW files with an added f projector. That projector was set by agreement with VASP, so a repeat in VASP isn't wholly independent. "}, "run_times": ["melt and quench of 2 cells with the learned potential PET-MAD, 64 runs (167 atoms): 3,200 to 5,192 s each on 4 vCPUs (AMD EPYC, Intel Xeon).", "r²SCAN relaxation in our DFT code, 128 runs (167 atoms): 168 to 844 s each on 16 vCPUs (AMD EPYC, Intel Xeon).", "HSE06 single point in our DFT code, 4 runs (167 atoms): 476 to 1,114 s each on 16 vCPUs (AMD EPYC, Intel Xeon)."]}